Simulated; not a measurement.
{"formula": "Ba3SnRuO7", "space_group": "I4mm", "property": "magnetic ground state among collinear orders", "method": {"name": "r²SCAN", "program": "dft", "known_error": "On oxides and halides that come out as metals without a U in our tests, it told rightly whether a magnet has a net moment or is an antiferromagnet in 25 of 44, and gave moments to 32 of 38 that have no magnetic order. Its competing phases and elements may have used any of our builds. Put on one zero, their energies agreed within 0.13 meV per atom in nine of ten, but about one magnetic run in fifty ended in another state."}, "notes": ["The moments are spins alone, and a site's is that within a sphere whose radius is about 0.4 of its atom's shortest bond. That holds only a third to three quarters of a 4d or 5d ion's spin.", "A label such as O1 counts that element's sites, in the structure's order.", "The values with spin–orbit coupling rest on a further run, with no atom moved and the spins started along c. All the others leave it out.", "Without a U, r²SCAN can turn an insulating oxide or halide with moments into a metal.", "The magnetic orders were compared without spin–orbit coupling, which is strong on Ru, and can change which is lowest.", "r²SCAN can give a metal moments that are too large, or that the real one lacks, and can choose the wrong order."], "caution": "Some of these results are doubtful; see the notes after them.", "values": {"magnetic_order": "ferromagnetic", "kind_of_order_is_decided_in_this_method": false, "net_moment_μB_per_formula_unit": 2.09, "magnetisation_T": 0.14, "site_moments_μB": {"Ru": 1.16, "O1": 0.07, "O2": 0.07, "O4": 0.19}, "spin_polarisation_at_fermi_level_percent": -90, "with_spin_orbit": {"sizes_of_spin_moments_μB": {"Ru": 1.14, "O": {"from": 0.0, "to": 0.17}}, "net_spin_moment_μB_per_formula_unit": 2.06}, "without_it_on_the_same_k_points": {"sizes_of_spin_moments_μB": {"Ru": 1.13, "O": {"from": 0.0, "to": 0.18}}, "net_spin_moment_μB_per_formula_unit": 2.04}, "list_of_orders": [{"order": "parallel spins", "energy_meV_per_magnetic_atom": 0}, {"order": "spins opposed in none of the Ru–Ru pairs at 4.07 Å and all at 11.17 Å", "energy_meV_per_magnetic_atom": 0.0}, {"order": "spins opposed in half of the Ru–Ru pairs at 4.07 Å and half at 11.17 Å", "energy_meV_per_magnetic_atom": 16.0}, {"order": "spins opposed in 1/4 of the Ru–Ru pairs at 4.07 Å and 3/4 at 11.17 Å", "energy_meV_per_magnetic_atom": 25}, {"order": "spins opposed in all of the Ru–Ru pairs at 4.07 Å and half at 11.17 Å (0.9 μB on Ru)", "energy_meV_per_magnetic_atom": 152}]}, "structure": {"cell": {"a": 4.071, "c": 21.59}, "sites": [["Ba", "2a", 0, 0, 0], ["Ba", "2a", 0, 0, 0.1806], ["Ba", "2a", 0, 0, 0.3697], ["Sn", "2a", 0, 0, 0.779], ["Ru", "2a", 0, 0, 0.5865], ["O", "2a", 0, 0, 0.494], ["O", "2a", 0, 0, 0.682], ["O", "2a", 0, 0, 0.8754], ["O", "4b", 0, 0.5, 0.0872], ["O", "4b", 0, 0.5, 0.2782]], "relaxed_in": "r²SCAN", "starting_structure": "a calculated one, made by putting other elements into a structure from the Materials Project or the Crystallography Open Database and relaxing it with the learned potential PET-OMat"}, "ground_state": {"method": "r²SCAN", "program": "dft", "energy_above_hull_meV_per_atom": 24}, "notes_on_the_results": {"notes": ["By their coarse meshes of k-points, the list's energies can be several meV off.", "The polarisation is averaged over about 0.1 eV, and is negative since it favours the minority spin.", "The magnetic order is undecided, since the lowest states are too close to rank with confidence. One of them has opposed spins and no net moment, and the values are for another. The pairs that O bridges at over 140° are Ru–O–Ru at 4.07 Å (179°).", "This is the lowest state found from ten collinear starts. The list's distances and energies, per Ru, are from rougher runs with fewer k-points, on the structure relaxed from parallel spins. With the full k-points, and relaxed only where that promised a gain, the best other state lies within 0.1 meV per Ru of it. The list leaves out the state without moments, which lies at +292."]}}